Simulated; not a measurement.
{"formula": "NiPTe", "space_group": "Pmn2_1", "property": "relaxed structure and formation energy", "method": {"name": "r²SCAN", "program": "dft", "known_error": "On compounds other than oxides and halides in our tests, it missed measured formation enthalpies by 0.06 eV per atom and volumes by 1.6% on average. Its competing phases and elements may have used any of our builds. Put on one zero, their energies agreed within 0.13 meV per atom in nine of ten, but about one magnetic run in fifty ended in another state."}, "notes": ["The values with spin–orbit coupling rest on a further run, with no atom moved. All the others leave it out.", "The hull is built from a list of measured and predicted phases of these elements, in the same method. Most of those were relaxed by a learned potential and then loosely by DFT, which in a few left the potential's cell as it was.", "In our tests the cohesive energies of 22 transition metals missed by 0.4 eV per atom on average, and a compound carries its elements' errors in proportion.", "The states at the Fermi level are averaged over about 0.1 eV."], "structure": {"cell": {"a": 3.722, "b": 4.914, "c": 5.922}, "sites": [["P", "2a", 0, 0.0312, 0], ["Ni", "2a", 0, 0.2045, 0.3628], ["Te", "2a", 0, 0.454, 0.7423]], "relaxed_in": "r²SCAN", "before_relaxation": {"source": "a guess, made by putting other elements into a known structure and scaling its cell", "space_group": "Pmn2_1", "cell": {"a": 3.66, "b": 4.983, "c": 5.889}, "sites": [["P", "2a", 0, 0.019, 0], ["Ni", "2a", 0, 0.2727, 0.3591], ["Te", "2a", 0, 0.4717, 0.7198]]}}, "values": {"formation_energy_eV_per_atom": -0.169, "energy_above_hull_meV_per_atom": 161, "cohesive_energy_eV_per_atom": 3.61, "band_gap_eV": 0.0, "states_at_fermi_level_per_eV_per_atom": 0.54, "unenhanced_sommerfeld_coefficient_mJ_per_K2_per_mol_of_atoms": 1.28, "density_g_per_cm3": 6.66, "volume_Å3_per_atom": 18.05, "magnetic_order": "none", "formation_energy_with_spin_orbit_eV_per_atom": -0.165, "band_gap_with_spin_orbit_eV": 0.0, "states_at_fermi_level_with_spin_orbit_per_eV_per_atom": 0.54, "dimensions_of_bonding": 3, "is_polar": true, "nearest_neighbours_Å": {"Ni–P": 2.31, "Ni–Te": 2.56}, "neighbours": {"P": "3 Ni (1 at 2.31 and 2 at 2.34 Å) and 1 Te at 2.58 Å", "Ni": "3 P (1 at 2.31 and 2 at 2.34 Å) and 3 Te (1 at 2.56 and 2 at 2.61 Å) [NiP₃Te₃ octahedron, angles 81 to 106°]", "Te": "3 Ni (1 at 2.56 and 2 at 2.61 Å) and 1 P at 2.58 Å"}, "shortest_distances_of_other_pairs_Å": {"Ni–Ni": 3.72}, "lowest_mixture_of_other_formulas": [{"formula": "NiTe2", "space_group": "P-3m1", "share_of_atoms": 0.5, "formation_energy_eV_per_atom": -0.225, "structure_is_from": "the Materials Project"}, {"formula": "NiP2", "space_group": "Pnnm", "share_of_atoms": 0.5, "formation_energy_eV_per_atom": -0.436, "structure_is_by_analogy": true}], "energy_above_that_mixture_meV_per_atom": 161}, "notes_on_the_results": {"notes": ["DFT reaches this structure both by itself and after a learned potential has taken the relaxation's first steps. No distortion of lower symmetry was looked for, except any that an order of spins or orbitals brings, so the crystal may be unstable against one.", "Through its 3 P, Ni shares corners with 6 Ni (Ni–P–Ni 106 to 120°). That count leaves out Te.", "The formation energy is relative to ferromagnetic fcc Ni, black P (measured enthalpies usually start from red P or else from white P, which lies higher) and trigonal Te.", "The NiP₂ in the mixture lies 20 meV per atom below a measured form, which is in space group C2/c (COD 1526196).", "Another structure of this formula, one built by analogy with a form of NiPS, in space group P2_13, lies 4 meV per atom below the crystal, which counts as a tie, and its volume is about 4% smaller.", "No lower state came from starting with parallel or opposed spins."]}, "run_times": {"relaxation_and_ground_state": ["The learned potential PET-OMat, first guess at the structure, which DFT may not use (6 atoms): 12 s on 4 vCPUs (AMD EPYC).", "r²SCAN single point, 13 runs: from 5 s (6 atoms, 300 k-points, light settings) to 23 s (6 atoms, 280 k-points, spin-polarised, light settings) on 4 vCPUs (AMD EPYC), summing to 2.8 min.", "r²SCAN single point, 2 runs (12 atoms, spin-polarised, light settings): 11 s (144 k-points) and 12 s (160 k-points) on 16 vCPUs (AMD EPYC).", "r²SCAN relaxation, 2 runs (6 atoms, 7 steps): 16 s (144 k-points) and 27 s (360 k-points) on 4 vCPUs (AMD EPYC).", "r²SCAN relaxation (6 atoms, 756 k-points, 4 steps): 13 s on 16 vCPUs (AMD EPYC).", "r²SCAN single point with band energies (6 atoms, 400 k-points, bands at 345 k-points): 10 s on 16 vCPUs (AMD EPYC).", "r²SCAN single point with density of states (6 atoms, 216 k-points, 1,728-point k-mesh for the density of states): 21 s on 4 vCPUs (AMD EPYC).", "r²SCAN+SOC single point with density of states (6 atoms, 216 k-points, 1,728-point k-mesh for the density of states): 29 s on 16 vCPUs (AMD EPYC).", "Together these used 36 vCPU-minutes."]}}